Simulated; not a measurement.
{"formula": "C4H2CdN2O2", "space_group": "C2/c", "property": "refractive index and optical absorption", "method": {"name": "r²SCAN+rVV10 by independent particles, moved to HSE06's gap, without excitons, local fields, phonons or spin–orbit coupling", "program": "dft", "known_error": "In our tests on 54 crystals with direct gaps over 1.2 eV, it missed the refractive index measured below the gap by 3% on average, while Abbe numbers were about a quarter too high, and absorption near the edge was often only half the measured."}, "notes": ["Local fields, which are strong in a molecule or a molecular ion, would lower the index most along its bonds, and can halve the birefringence, though they hardly changed a carbonate's.", "The onsets share the error of HSE06's gap. In our tests on 150 semiconductors to which it gave 1 to 4 eV, HSE06 missed the measured gap by 0.3 eV on average, and was up to about 1 eV too narrow in ionic ones.", "Coordinates of k are in the reciprocal axes of the conventional cell.", "The remaining notes are on the crystal's structure and ground state.", "The gap in r²SCAN+rVV10 is typically 20 to 30% too narrow, by our tests."], "values": {"refractive_index_at_long_wavelengths": 1.92, "electronic_permittivity": 3.7, "refractive_index_at_589_nm": 2.0, "refractive_index_at_589_nm_by_polarisation": {"at 29° from a": 1.67, "along b": 2.06, "at 14° from c": 2.22}, "birefringence_at_long_wavelengths": 0.487, "birefringence_at_589_nm": 0.542, "abbe_number": 15, "onset_of_direct_absorption_at_1_per_μm_eV": 3.2, "onset_above_band_gap_eV": 0.09, "onset_of_direct_absorption_at_10_per_μm_eV": 3.66, "direct_absorption_at_589_nm_per_μm": 0, "efficiency_of_an_ideal_solar_cell_0.5_μm_thick_by_direct_absorption_percent": 2.7}, "structure": {"cell": {"a": 12.171, "b": 10.191, "c": 7.573, "beta": 104.77}, "sites": [["Cd", "8f", 0.1336, 0.099, 0.4303], ["C", "8f", 0.0996, 0.1894, 0.9935], ["C", "8f", 0.1089, 0.3285, 0.9888], ["C", "8f", 0.1407, 0.3851, 0.8476], ["C", "8f", 0.1587, 0.3044, 0.7036], ["O", "8f", 0.0673, 0.1276, 0.1222], ["O", "8f", 0.179, 0.3512, 0.5568], ["N", "8f", 0.1227, 0.1176, 0.8606], ["N", "8f", 0.1504, 0.1737, 0.717], ["H", "8f", 0.0903, 0.3859, 0.0981], ["H", "8f", 0.1495, 0.4905, 0.8404]], "relaxed_in": "r²SCAN+rVV10", "starting_structure": "a measured one from the Crystallography Open Database"}, "ground_state": {"method": "r²SCAN+rVV10", "program": "dft", "energy_above_hull_meV_per_atom": 250, "magnetic_order": "none"}, "notes_on_the_results": {"notes": ["Every transition is moved up by 0.88 eV, which makes the least direct gap 3.14 eV, as in HSE06. The band gap in HSE06 is 3.12 eV, and without phonons nothing is absorbed between the two.", "The transition across r²SCAN+rVV10's least direct gap, at a point near k = (0.44, 0, −0.47), is weak: its Kane energy 2|p|²/m is 0.02 eV, as a mean over polarisations. The first transition at that point whose mean Kane energy is 1 eV or more lies 2.16 eV higher.", "The polarisations' onsets lie close together: their spread, from where one reaches 1 per μm to where all do, is 0.07 eV.", "Up to 10 eV, the mean ε₂, smoothed by 0.1 eV, has peaks of 3.4 at 3.8 eV, 4.8 at 5.4 eV, 2.0 at 7.0 eV and 2.5 at 8.4 eV.", "Sunlight (AM1.5G) offers 1.3 mA/cm² above the band gap of 3.12 eV, of which a film 500 nm thick on a mirror, with no reflection at its front, absorbs 1.0. With only the radiative loss of a perfect absorber with that gap, a film's efficiency would be 2.7%."]}, "run_times": {"this_property": ["HSE06 single point with band energies (44 atoms, 3×3×3 k-mesh, bands at 7 k-points): 44 s on 16 vCPUs (AMD EPYC).", "r²SCAN+rVV10 single point with independent-particle optics (44 atoms, 48 k-points, 12-point k-mesh for the optics, 229 bands, k·p interpolation between the k-points): 37 s on 16 vCPUs (AMD EPYC).", "r²SCAN+rVV10 single point with independent-particle optics (44 atoms, 48 k-points, 1 k-point for the optics, 58 empty bands): 27 s on 16 vCPUs (AMD EPYC).", "Together these used 29 vCPU-minutes."]}}